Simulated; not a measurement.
{"material": "MgLa on CdZnTe₂(001)", "family": "metallic compounds on III–V and II–VI semiconductors", "design": {"semiconductor": "CdZnTe2", "face": "(001)", "contact": "MgLa"}, "name": "MgLa on CdZnTe₂(001)", "semiconductor": "CdZnTe2", "semiconductor_face": "(001)", "contact": "MgLa", "contact_structure": "relaxed from COD 1523871", "contact_space_group": "Pm-3m", "spin": "none, so any magnetic order is left out", "terminating_element": null, "segregated_element": null, "method": "Periodic cells of alternating semiconductor and contact, each with two interfaces and its own orientation of the contact, which takes the strain. The learned potential PET-MAD chose each cell's endings and arrangement. Our DFT code then relaxed all but the semiconductor's middle in r²SCAN (PAW, 480 eV). A barrier joins r²SCAN's Fermi level to the bulk's HSE06 band edges through the electrostatic potential in that middle, with spin–orbit coupling in the valence edge. It and the interface energy are means of the cell's two interfaces. The interface energy is against the bulk semiconductor and the strained contact, whose strain energy is the learned potential's, at the chemical potentials given, which are in the middle of any range that is left free, and against the pure element for any added atoms. That with no reservoir has each cell at the potentials that favour it least, of those that the two crystals allow with the difference between the two mixed elements held as given. A relaxation has settled once its forces are under 0.12 eV/Å and the next step promises under 0.03 eV, or once they are under 0.35 eV/Å and two steps have gained under 0.03 eV.", "check_against_measurements": {"summary": "This method failed its comparison with measurements on such contacts. Against 47 published barriers of cleanly laid contacts on III–V crystals, nearly all pure metals and two on an antimony-covered face, it was 0.30 eV off (root mean square), and 0.19 eV too low on average. The difference between two contacts on one crystal was 0.22 eV off, which is worse than the 0.17 eV of predicting none, though the difference between two semiconductors under one metal did beat that. These compounds, the ordered alloys and interface energies are unchecked. So these values are this method's, and aren't known to be a real contact's.", "properties": {}}, "notes": ["every interface is clean and at 0 K; the search lets the outer 3 to 4 Å of each crystal mix, which for a reactive metal can take up most or all of the contact, as that may be only 11 Å thick", "the search is short and can miss the lowest arrangement, and the barriers have no image lowering or band bending", "the k-mesh is shifted to leave out the zone's centre, so states at a band's very edge aren't sampled; a negative barrier means that the Fermi level lies in the band, and its size is rough", "VASP supplied the band edges' small steps from the k-mesh to the true extrema, and the spin–orbit shift", "the two mixed elements' chemical potentials differ as the energies of formation of CdTe and ZnTe do, or as nearly as the contact allows", "CdZnTe₂ is an ordered crystal, which stands for the alloy with equal parts", "a parent compound's calculated gap is 0.2 to 0.4 eV too narrow, so this crystal's is probably narrower than the real alloy's", "the comparison with measurements above has no II–VI crystal; in a separate one, electron barriers on ZnS, ZnTe and CdTe were nearly 0.4 eV too low"], "caution": "Some of these results are doubtful; see the notes after them.", "electron_barrier_eV": -0.04, "hole_barrier_eV": 1.52, "hse06_band_gap_eV": 1.48, "interface_energy_J_per_m2": -1.72, "interface_energy_with_no_reservoir_J_per_m2": -1.33, "values_are": "means over the cells", "cells_without_a_result": 0, "barrier_standard_error_eV": 0.14, "barrier_standard_error_is": "from the 0.14 eV by which such a contact's cells usually scatter", "chemical_potentials_against_the_elements_eV": {"Cd": -0.56, "Zn": -0.56, "Te": -0.56, "Mg": -0.13, "La": -0.13}, "cells": [{"contact_face": "(100)", "contact_strains_percent": [0.4, 0.4], "area_angstrom2": 79.8, "formula": "Cd16La19Mg15Te38Zn16", "electron_barrier_eV": -0.04, "hole_barrier_eV": 1.52, "interface_energy_J_per_m2": -1.72, "depth_of_the_deepest_atom_whose_bonding_differs_from_the_bulks_angstrom": 4.9, "k_mesh": [4, 4, 1], "largest_force_eV_per_angstrom": 0.078, "relaxation_settled": true, "thickest_mixed_layer_angstrom": 6.8, "contact_atoms": 34, "contact_atoms_over_3.6_angstrom_from_the_semiconductors": 6, "structure_from_the_learned_potential": {"lattice_angstrom": [[8.936, 0.0, 0.0], [0.0, 8.936, 0.0], [0.777, -2.018, 40.825]], "species": ["Cd", "Mg", "Mg", "Mg", "Mg", "Te", "Mg", "La", "La", "Te", "Te", "Te", "Te", "La", "La", "Cd", "Cd", "La", "Cd", "Te", "Te", "Te", "Te", "Zn", "Zn", "Zn", "Zn", "Te", "Te", "Te", "Te", "Cd", "Cd", "Cd", "Cd", "Te", "Te", "Te", "Te", "Zn", "Zn", "Zn", "Zn", "Te", "Te", "Te", "Te", "Cd", "Cd", "Cd", "Cd", "Te", "Te", "Te", "Te", "Zn", "Zn", "Zn", "Zn", "Te", "Te", "Te", "Te", "Cd", "Cd", "Cd", "Cd", "Te", "Te", "Te", "Te", "Zn", "Zn", "Zn", "Zn", "La", "La", "Te", "Te", "Te", "La", "La", "Mg", "Mg", "Mg", "Mg", "Mg", "Te", "Te", "La", "La", "La", "La", "La", "Mg", "Mg", "Mg", "Mg", "Mg", "La", "La", "La", "La", "La"], "cartesian_positions_angstrom": [[7.317, 5.466, -17.212], [9.157, 1.362, -16.569], [5.177, 0.079, -16.614], [3.506, 2.958, -16.322], [0.873, 7.347, -16.639], [2.966, 5.804, -15.595], [0.401, 4.194, -15.495], [6.435, 6.444, -14.36], [6.702, 2.056, -14.081], [4.32, -0.05, -13.628], [0.15, 8.741, -13.806], [4.604, 4.193, -12.805], [8.804, 4.373, -12.796], [2.301, 6.605, -12.356], [2.194, 2.078, -12.139], [6.725, 7.588, -11.435], [6.769, 1.31, -10.856], [6.671, 4.537, -10.314], [2.206, 8.748, -10.0], [0.048, 6.662, -9.382], [4.387, 6.65, -9.391], [0.168, 2.325, -9.314], [4.329, 2.272, -9.337], [-0.036, 0.007, -7.841], [0.083, 4.528, -7.782], [4.508, -0.004, -7.846], [4.381, 4.483, -7.804], [6.702, 8.936, -6.376], [6.702, 4.468, -6.376], [2.234, 0.0, -6.376], [2.234, 4.468, -6.376], [6.702, 6.702, -4.653], [6.702, 2.234, -4.653], [2.234, 6.702, -4.653], [2.234, 2.234, -4.653], [8.936, 6.702, -2.929], [0.0, 2.234, -2.929], [4.468, 6.702, -2.929], [4.468, 2.234, -2.929], [0.0, 0.0, -1.464], [0.0, 4.468, -1.464], [4.468, 0.0, -1.464], [4.468, 4.468, -1.464], [6.702, 8.936, 0.0], [6.702, 4.468, 0.0], [2.234, 0.0, 0.0], [2.234, 4.468, 0.0], [6.702, 6.702, 1.724], [6.702, 2.234, 1.724], [2.234, 6.702, 1.724], [2.234, 2.234, 1.724], [8.936, 6.702, 3.447], [0.0, 2.234, 3.447], [4.468, 6.702, 3.447], [4.468, 2.234, 3.447], [0.0, 0.0, 4.912], [0.0, 4.468, 4.912], [4.468, 0.0, 4.912], [4.468, 4.468, 4.912], [6.702, 8.936, 6.376], [6.702, 4.468, 6.376], [2.234, 0.0, 6.376], [2.234, 4.468, 6.376], [6.674, 6.661, 8.078], [6.712, 2.273, 8.058], [2.153, 6.707, 8.078], [2.197, 2.224, 8.052], [4.446, 2.413, 9.819], [4.414, 6.539, 9.878], [-0.024, 6.516, 9.974], [0.019, 2.332, 9.923], [5.32, 8.943, 10.529], [7.853, 8.907, 10.59], [1.332, 4.395, 11.463], [3.808, 4.466, 12.168], [6.518, 2.288, 12.311], [6.448, 6.703, 12.464], [8.784, 8.941, 13.31], [4.26, 0.082, 13.317], [8.417, 4.46, 13.788], [2.032, 6.631, 13.723], [2.034, 2.432, 14.013], [5.055, 4.291, 14.668], [6.585, 0.219, 15.115], [7.626, 2.758, 16.243], [0.712, 9.022, 16.25], [4.46, 1.747, 16.433], [6.125, 6.644, 16.129], [2.582, 4.806, 16.294], [5.217, 4.365, 18.318], [1.619, 2.411, 18.328], [6.942, 0.344, 18.411], [3.379, 7.679, 17.813], [8.8, 5.864, 17.802], [7.85, 3.238, 20.227], [4.388, 1.486, 20.053], [0.822, 8.543, 19.982], [5.852, 6.834, 20.275], [2.39, 5.137, 20.348], [5.092, 4.029, 22.36], [1.771, 2.184, 22.166], [7.145, 0.587, 22.336], [3.396, 7.862, 21.961], [8.444, 6.136, 21.897]]}, "structure_relaxed_in_r2scan": {"lattice_angstrom": [[8.936, 0.0, 0.0], [0.0, 8.936, 0.0], [0.89, -2.117, 40.918]], "species": ["Cd", "Mg", "Mg", "Mg", "Mg", "Te", "Mg", "La", "La", "Te", "Te", "Te", "Te", "La", "La", "Cd", "Cd", "La", "Cd", "Te", "Te", "Te", "Te", "Zn", "Zn", "Zn", "Zn", "Te", "Te", "Te", "Te", "Cd", "Cd", "Cd", "Cd", "Te", "Te", "Te", "Te", "Zn", "Zn", "Zn", "Zn", "Te", "Te", "Te", "Te", "Cd", "Cd", "Cd", "Cd", "Te", "Te", "Te", "Te", "Zn", "Zn", "Zn", "Zn", "Te", "Te", "Te", "Te", "Cd", "Cd", "Cd", "Cd", "Te", "Te", "Te", "Te", "Zn", "Zn", "Zn", "Zn", "La", "La", "Te", "Te", "Te", "La", "La", "Mg", "Mg", "Mg", "Mg", "Mg", "Te", "Te", "La", "La", "La", "La", "La", "Mg", "Mg", "Mg", "Mg", "Mg", "La", "La", "La", "La", "La"], "cartesian_positions_angstrom": [[7.191, 5.489, -17.16], [9.403, 1.49, -16.581], [4.814, 0.188, -16.608], [3.399, 3.015, -16.659], [1.059, 7.453, -16.816], [3.009, 5.797, -15.739], [0.434, 4.392, -15.567], [6.562, 6.733, -14.27], [6.651, 2.372, -14.502], [4.351, 0.129, -13.668], [0.169, 8.944, -13.923], [4.65, 4.347, -12.847], [8.836, 4.536, -12.862], [2.397, 6.72, -12.619], [2.205, 2.14, -12.266], [6.706, 7.512, -11.094], [6.835, 1.257, -11.495], [6.702, 4.295, -10.398], [2.196, 8.732, -10.122], [0.079, 6.604, -9.322], [4.364, 6.59, -9.357], [0.155, 2.248, -9.361], [4.37, 2.196, -9.402], [-0.055, -0.021, -7.868], [0.08, 4.425, -7.801], [4.52, -0.033, -7.877], [4.374, 4.374, -7.838], [6.702, 8.936, -6.376], [6.702, 4.468, -6.376], [2.234, 0.0, -6.376], [2.234, 4.468, -6.376], [6.702, 6.702, -4.653], [6.702, 2.234, -4.653], [2.234, 6.702, -4.653], [2.234, 2.234, -4.653], [8.936, 6.702, -2.929], [0.0, 2.234, -2.929], [4.468, 6.702, -2.929], [4.468, 2.234, -2.929], [0.0, 0.0, -1.464], [0.0, 4.468, -1.464], [4.468, 0.0, -1.464], [4.468, 4.468, -1.464], [6.702, 8.936, 0.0], [6.702, 4.468, 0.0], [2.234, 0.0, 0.0], [2.234, 4.468, 0.0], [6.702, 6.702, 1.724], [6.702, 2.234, 1.724], [2.234, 6.702, 1.724], [2.234, 2.234, 1.724], [8.936, 6.702, 3.447], [0.0, 2.234, 3.447], [4.468, 6.702, 3.447], [4.468, 2.234, 3.447], [0.0, 0.0, 4.912], [0.0, 4.468, 4.912], [4.468, 0.0, 4.912], [4.468, 4.468, 4.912], [6.702, 8.936, 6.376], [6.702, 4.468, 6.376], [2.234, 0.0, 6.376], [2.234, 4.468, 6.376], [6.679, 6.673, 8.105], [6.69, 2.264, 8.098], [2.143, 6.719, 8.114], [2.142, 2.216, 8.093], [4.419, 2.406, 9.796], [4.422, 6.544, 9.835], [-0.04, 6.539, 9.941], [-0.024, 2.382, 9.93], [5.33, 8.946, 10.405], [7.838, 8.933, 10.55], [1.518, 4.379, 11.446], [3.865, 4.542, 12.45], [6.369, 2.274, 12.41], [6.384, 6.716, 12.463], [8.724, 8.94, 13.279], [4.254, 0.048, 13.433], [8.399, 4.448, 13.719], [1.986, 6.632, 13.84], [1.976, 2.362, 14.143], [5.006, 4.356, 14.791], [6.673, 0.121, 15.23], [7.676, 2.858, 16.204], [0.665, 8.907, 16.276], [4.526, 1.71, 16.286], [6.2, 6.582, 16.352], [2.547, 4.807, 16.408], [5.14, 4.227, 18.39], [1.679, 2.264, 18.33], [6.989, 0.59, 18.481], [3.391, 7.766, 17.775], [8.858, 5.876, 18.038], [7.958, 3.373, 20.313], [4.378, 1.418, 20.218], [0.766, 8.45, 20.012], [6.038, 6.849, 20.186], [2.279, 5.0, 20.382], [5.156, 4.053, 22.271], [1.685, 2.172, 22.132], [7.203, 0.534, 22.302], [3.4, 7.664, 21.76], [8.4, 6.222, 22.23]]}}], "notes_on_the_results": {"notes": ["in cell 1 the two interfaces together are rich in the semiconductor's anions, as the search could choose among a face's endings and add atoms; a real contact with fewer to draw on could have another barrier", "at electron barriers under 0.16 eV the Fermi level is inside r²SCAN's own conduction band, whose electrons may hold the barrier up", "in its cell the two crystals have mixed, so the interface isn't abrupt: the barrier there is that of the mixed layer found, and not of the contact's own crystal and face, and the interface energy includes the heat of that reaction, as far as this thin cell and short search let it go", "the search could add or remove atoms at the chemical potentials given, as if from a reservoir, and the interface energy includes what that gained; had the two crystals been their only source, with pure elements left over or the alloy's proportions shifted, the same cells would give −1.33 J/m², or less if those elements reacted in turn", "along (001) this ordered alloy is a stack of pure planes, and the search tried only three of each face's four endings, so which parent compound's layer meets the contact, and a surplus of up to a plane, may come from that limit or from only a slight preference"]}, "run_times": ["structure search with the learned potential PET-MAD (104 atoms): 623 s on 16 vCPUs (AMD EPYC).", "r²SCAN relaxation in our DFT code (104 atoms): 267 s on 16 vCPUs (AMD EPYC).", "r²SCAN single point in our DFT code (104 atoms): 3,038 s on 16 vCPUs (Intel Xeon)."]}